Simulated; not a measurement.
{"formula": "NaMnVO4", "space_group": "Pnma", "property": "magnetic ordering temperature, exchange couplings and magnons", "method": {"name": "r²SCAN+U (U = 1.7 eV on Mn and 1 eV on V) fit to collinear orders' energies, with a classical Monte Carlo", "program": "The DFT code and UppASD 6.0.2", "known_error": "On oxides and fluorides with a U it was mostly too low, and came within a quarter of the measured ordering temperature for 7 of 9 in our first test but only 1 of 11 in a second, where it gave 0.1 to 2 times the measured one, and it was far too high for a ferromagnetic iodide."}, "notes": ["The couplings are from the energies of collinear orders, with the relaxed crystal held. 15 runs were made, in cells of up to 56 atoms. The k-meshes have 16 to 36 points.", "The Curie–Weiss temperature is much rougher than an ordering temperature, and can have the wrong sign where couplings compete.", "A coupling's neighbours are the number of such pairs that an atom of its first site has, on average.", "With the same couplings, quantum spins S would have mean-field and Curie–Weiss temperatures (S + 1)/S times as large as these classical ones.", "With a U the couplings and magnons may still be too strong. Classical spins order too low, which can hide that in the temperature.", "The remaining notes are on the crystal's structure and ground state.", "In our tests on oxides of divalent Mn or Ni, the gap in r²SCAN with a U was mostly too narrow, by up to 1.8 eV.", "r²SCAN+U can choose the wrong magnetic order, or give one to a crystal that really has none."], "caution": "Some of these results are doubtful; see the notes after them.", "structure": {"cell": {"a": 9.549, "b": 6.856, "c": 5.29}, "sites": [["Na", "4c", 0.1472, 0.25, 0.4859], ["Mn", "4a", 0, 0, 0], ["V", "4c", 0.3199, 0.25, 0.9801], ["O", "4c", 0.1375, 0.25, 0.9396], ["O", "4c", 0.3774, 0.25, 0.2911], ["O", "8d", 0.1149, 0.5535, 0.3265]], "relaxed_in": "r²SCAN+U (U = 1.7 eV on Mn and 1 eV on V)", "starting_structure": "a measured one from the Crystallography Open Database"}, "values": {"neel_temperature_K": 7.9, "mean_field_temperature_K": 22, "curie_weiss_temperature_K": -17, "model_keeps_the_order": true, "magnon_bandwidth_meV": 2.4, "fastest_magnon_speed_km_per_s": 1.0, "mean_spins_with_what_they_induce_μB": {"Mn": 5.0}, "chief_couplings": [{"pair": "Mn–Mn", "distance_Å": 3.43, "neighbours": 2, "spins": "opposed", "J_meV": -2.21}, {"pair": "Mn–Mn", "distance_Å": 5.29, "neighbours": 2, "spins": "opposed", "J_meV": -0.35}, {"pair": "Mn–Mn", "distance_Å": 5.46, "neighbours": 4, "spins": "half opposed", "J_meV": 0.01}, {"pair": "Mn–Mn", "distance_Å": 6.3, "neighbours": 4, "spins": "parallel", "J_meV": 0.13}, {"pair": "Mn–Mn", "distance_Å": 6.45, "neighbours": 4, "spins": "half opposed", "J_meV": 0.13}, {"pair": "Mn–Mn", "distance_Å": 6.45, "neighbours": 4, "spins": "half opposed", "J_meV": -0.1}]}, "ground_state": {"method": "r²SCAN+U", "program": "dft", "energy_above_hull_meV_per_atom": 0, "magnetic_order": "antiferromagnetic"}, "notes_on_the_results": {"notes": ["They are fitted to E = −Σ J e·e over pairs of unit vectors, so a positive J favours parallel spins. There are 7 couplings, out to 6.9 Å, which take in those of longer bonds. Of the couplings, 1 is too small to tell from none, and taken as none. The fit misses the energies by 0.02 meV per spin, where those energies span 5.2 meV per spin.", "All of one atom's couplings add up to: Mn +5.62 meV. In such a sum each counts as positive where it favours this order. In the model, parallel spins lie 5.0 meV per spin above this order, with the structure held.", "In the model this order is stable against every small turn, so no spiral, canting or other order lies lower.", "In one direction its order has next to no stiffness, since its layers or chains are hardly coupled or since couplings cancel, and a lone layer or chain of such spins never quite orders. So the Monte Carlo's figure is only an estimate: the temperature at which the order spreads across the finite sample that was simulated, or across one of its layers. Whether and where the real crystal orders would depend on its anisotropy and on quantum fluctuations, which are left out.", "The magnons are from linear spin-wave theory without anisotropy. The long waves' speed in the slowest direction couldn't be settled."]}, "run_times": {"this_property": ["r²SCAN+U single point, 14 runs (spin-polarised): from 11 s (28 atoms, 36 k-points) to 35 s (56 atoms, 16 k-points) on 16 vCPUs (AMD EPYC), summing to 5.7 min.", "r²SCAN+U single point (28 atoms, 36 k-points, spin-polarised): 30 s on 4 vCPUs (AMD EPYC).", "UppASD, classical Heisenberg Monte Carlo temperature scan with the model's ground state and spin waves (8 spins and 80 couplings per cell, supercells of some thousands of spins): 39 s on 16 vCPUs (AMD EPYC).", "Together these used 1.7 vCPU-hours."]}}